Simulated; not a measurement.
{"formula": "YAgGa", "space_group": "P-6m2", "property": "orbital make-up of the electronic states", "method": {"name": "r²SCAN, with Löwdin's projections of the states", "program": "our DFT code", "known_error": "In our tests on 61 crystals, our DFT code and VASP agreed within 0.05 eV on a centre and 1 point on a share nine times in ten, but another choice of orbitals often changes a share by 10 to 60% of itself, and typically moves a centre by 0.1 eV, or by 0.3 for an early metal's d and 0.7 for a metal's p."}, "notes": ["Our DFT code projects the states on free atoms' orbitals, made orthogonal by Löwdin's method, and our own script averages over energy, so counts and shares are approximate.", "A shell's centre is the mean energy of the middle 80% of its filled states, over all its element's atoms, and its marks are the means around their 10% and 90% points. Its count includes its share of the bonds, so a formally empty shell has one too.", "Energies are from the Fermi level, and states are counted down to −12 eV, or −17 for Y 4d, Ga 4s and Ga 4p. A shell may have gaps between its marks, so its centre is a mean and needn't be a level. Weight in a distant band can pull a mark far out, and the centre too.", "Densities of states are of both spins, and are converged to about 5%, except beside narrow peaks and in dips. Those at the Fermi level are averaged over about 0.1 eV, so beside a steep edge they take in its tail.", "The rest of the states lies in shells that aren't named, such as most elements' outer s, or in no orbital, as between the atoms. Most metals' empty p shells aren't projected on, so their neighbours' counts and shares take in part of that weight.", "The d shell of Y is wide enough to take in part of the neighbours' states, so its weight in the filled states and at the Fermi level can be too high."], "caution": "The crystal's structure or ground state is in some doubt; see the notes after the results.", "values": {"filled_shells": {"Y 4d": {"electrons_per_atom": 2.0, "centre_eV": -2.33, "lower_mark_eV": -6.4, "upper_mark_eV": -0.4}, "Ag 4d": {"electrons_per_atom": 9.7, "centre_eV": -5.38, "lower_mark_eV": -5.9, "upper_mark_eV": -4.6}, "Ga 4s": {"electrons_per_atom": 1.2, "centre_eV": -6.51, "lower_mark_eV": -8.1, "upper_mark_eV": -2.7}, "Ga 4p": {"electrons_per_atom": 2.6, "centre_eV": -2.17, "lower_mark_eV": -5.6, "upper_mark_eV": -0.6}}, "states_at_the_fermi_level_per_eV_per_atom": 0.33, "mean_states_per_eV_per_atom_in_ranges_from_the_fermi_level": {"−1.5 to 0 eV": 0.57, "−0.3 to 0 eV": 0.31, "0 to 0.3 eV": 0.51, "0 to 1.5 eV": 0.49}, "shares_at_the_fermi_level_percent": {"Y 4d": 60, "Ga 4p": 18, "Ag 4d": 4, "Ga 4s": 1, "the rest": 16}, "states_at_the_fermi_level_per_eV_per_atom_of_its_element": {"Y 4d": 0.6, "Ag 4d": 0.037, "Ga 4s": 0.014, "Ga 4p": 0.18}}, "structure": {"cell": {"a": 4.557, "c": 7.029}, "sites": [["Y", "1a", 0, 0, 0], ["Y", "1b", 0, 0, 0.5], ["Ag", "2h", "1/3", "2/3", 0.2412], ["Ga", "2i", "2/3", "1/3", 0.2813]], "relaxed_in": "r²SCAN", "starting_structure": "a calculated one from the Open Quantum Materials Database"}, "ground_state": {"method": "r²SCAN", "program": "our DFT code", "energy_above_hull_meV_per_atom": 15, "magnetic_order": "none"}, "notes_on_the_results": {"notes": ["Within 1.5 eV of the Fermi level the density of states, per eV and atom and averaged over about 0.1 eV, is highest (0.80) at −0.70 eV. It stays above half of that from −1.63 to −0.43 eV, which reaches beyond those 1.5 eV. Within 1.5 eV of the Fermi level it is lowest (0.29) at −0.30 eV.", "The remaining notes are on the crystal's structure and ground state.", "The crystal lies 15 meV per atom above another structure of this formula, one built by analogy with a form of CeAgGa, in space group Imm2."]}, "run_times": {"this_property": ["Our DFT code, r²SCAN single point with density of states (6 atoms, 405 k-points, 2,890-point k-mesh for the density of states): 76 s on 4 vCPUs (Intel Xeon)."]}}